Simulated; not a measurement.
{"film": "amorphous In–Ga–Zn oxide (In:Ga:Zn = 4:2:3)", "defect": "one F in place of an O", "series": "F atoms in place of O in amorphous In–Ga–Zn oxide (In:Ga:Zn = 4:2:3), from site to site", "method": "Plane-wave PAW DFT in our DFT code, at the one k-point (¼, ¼, ¼) and at the film's own fixed lattice. r²SCAN found the structures, with the middle of a smooth cutoff at 330 eV in the searches and then at 540 eV. HSE06, DD-PBE0 and HISS are single points at those structures, at 510 eV. DD-PBE0 has 1/ε∞ = 0.267 of exact exchange, by the film's calculated ε∞, and HISS is a double range-separated hybrid. An even number of electrons was relaxed without spin, and then tested for a lower magnetic state in r²SCAN, but not in the hybrids. \"HSE06, relaxed\" is no single point, but has each structure converged again in HSE06. At each charge DFT relaxed starting structures about the site. Where a first round of those gave a form of the wanted sort, with an even number of electrons, a learned potential proposed more. The lowest form of that sort was taken, which needn't be the lowest in the cell. Where hops were searched, it then settled, step by step, into any lower minimum that it reaches with its charge kept, either over less than 0.2 eV or, if that minimum is no hop away, by a way no higher than its lowest hop. The film wasn't annealed about it. At +1 it's the ion F⁻ at the chosen O's site, or within 2.5 Å of it. At −1, r²SCAN searched for a form that traps two further electrons on metals, of which one lies within 4.2 Å of that site or of the ion. Where there is none, or the level (+1/−1) lies over the conduction edge, it's a shallow donor as far as this search shows, and any such trap is at most metastable. Its starts had the ion at or beside its site, so that form and level are for an ion that has had no time to diffuse away. Parting into a neutral vacancy and a distant ion is often lower, and is estimated apart, where both were calculated. That adds the vacancy's formation energy to that of the added ion that is its cell's lowest in r²SCAN, with no interaction or barrier. Charge 0 wasn't searched, since all three traps of one electron that we tested gave it to the band in a larger cell. A formation energy has the Fermi level at the same method's conduction edge, counts F from ½F₂ and O from ½O₂ at rest, and has Kumagai and Oba's correction for a charge's images. A level (q/q′) is the Fermi level at which those charges' lowest forms tie. Unless they say otherwise, levels are counted from the same method's conduction edge in the perfect cell, with its atoms at rest, so a positive one is in the band. The valence edge is that cell's highest filled level, and a level under it means that the holes would rather be in the band. Two charges' forms may lie at different places, and what is calculated from both then includes the energy of that move. The edges are from a 2×2×2 mesh through Γ. Electrons that spread over more than a quarter of the atoms are the band's, and give no value. Atoms' charges and spins, lengths and harmonic wavenumbers are r²SCAN's, the last with all but the defect's own atoms held. A free energy adds the ideal gases, those atoms' modes and an O₂'s spin states, less the chosen O's three modes for each O of the film that those atoms include or replace, and no other change in the film's vibrations or edges. To see whether the glass itself had relaxed, each of r²SCAN's forms was undone and relaxed, which can miss a gain. A form one hop away wasn't, and may include one. It's the end of a hop that was recorded, and others may end lower. In, Ga and Zn count as bonded to O, F or N within 2.65, 2.35 and 2.5 Å, and to Cl within 0.35 more. Two anions are bonded within 2.1 Å, or 2.3 with Cl. A metal's count of O leaves out an added O₂. Its bond to O is broken or made if it passes that length by 0.15 Å on both sides. Coordinates are in Å from the middle of the defect's anions, or from the O that has most of a lone hole, as are a form's distances to the chosen site and to other forms. The film's change leaves out any atom that is added or taken out, with its bonds.", "film's_making": "The film is modelled by 6 cubic, periodic and stoichiometric cells of 168 atoms, with no surface and no hydrogen of their own. A learned potential cooled each from a melt, at 10 K/ps from 1,900 to 700 K, at no pressure. 2 more of this film's cells were dropped for beginning to crystallise. r²SCAN relaxed the cells to zero pressure, though a cube keeps a shear stress of about 1 GPa, and aged them: it put a vacancy (neutral, and +2) or a proton at each O, or a hydride beside each metal atom, relaxed, undid that and relaxed again, and kept any form that was over 0.04 eV lower with no O–O or metal–metal bond. A wider search can still find lower ones. A sputtered or ALD film isn't made so, and its structure may differ.", "known_errors": "At 30 sites of ten such defects in three compositions, r²SCAN's search was repeated with up to twice the starts and other random shakes. Of their 55 forms, 51 kept their energy within 0.05 eV. The other four differed by 0.3 to 0.5 eV (20 to 35% of r²SCAN's mean gap), two each way, so a search can miss a lower form. The two that fell were among the five traps beside F or Cl, so the level (+1/−1) may well be too high, there by 0.15 eV. In cells four times as large, relaxed again in r²SCAN at the lower cutoff and with no new search, 55 formation energies moved by 0.13 eV, and 39 levels by 0.12 (root mean squares; both about 9% of that gap). Those of charged added O, of two holes and of two trapped electrons moved by up to 0.5. At the same structures, 16 r²SCAN levels differed in VASP by 0.04 eV, and 47 formation energies by 0.08 (root mean squares; 3 and 6% of that gap). From each method's conduction edge, 27 two-electron levels of added O, and of N, F or Cl in an O's place, lay on average 0.60 eV higher in r²SCAN than in the RPA with G₀W₀'s edge, and 0.42 higher in HSE06 (20 and 14% of G₀W₀'s gap). DD-PBE0's and HISS's differed from the RPA's by 2 and 4% of it (root mean squares).", "lab_check": "No energy or level of this defect in an amorphous film was compared with a measurement, so those and their trends with composition are unchecked. In crystals, the enthalpies of making ZnF₂ and GaF₃ from their metals' oxides and F₂, with O₂ given off, were compared with measured ones, at 298 K and with r²SCAN's harmonic modes. HSE06's were 2.5% off (0.05 eV for each F; a root mean square), within our bar of 0.2 eV, r²SCAN's and DD-PBE0's 3%, and HISS's 6%. In crystalline In₂O₃ and ZnO, r²SCAN's search found no form that traps further electrons. That agrees with measured films of In₂O₃ and (Mg,Zn)O, in which F is a shallow donor, though most of their F gives no carrier. HSE06's gap of amorphous InGaZnO₄ is 21% under measured ones, and DD-PBE0's and HISS's are 8 to 9% over.", "cell": {"atoms": "In32 Ga16 Zn24 O96", "side_Å": 13.0, "film's_density_g/cm³": 6.04}, "site": "cell 3, site 123 (InZn3), an O that was chosen at random, apart from its cell's others, though its defect then led to a lower form of the cell", "that_O_in_the_perfect_film": {"its_metals_(and_how_many_O_each_has)": "Zn at 1.92 Å (4 O), Zn at 1.99 Å (4 O), Zn at 2.00 Å (4 O), In at 2.17 Å (6 O)", "Bader_charge_e": -1.28, "atoms_within_3.5_Å_of_it_xyz": "O 0.00 0.00 0.00; Zn -0.54 -0.21 1.83; Zn 1.84 -0.75 0.13; Zn -1.12 -1.39 -0.91; In 0.73 1.99 -0.49; O 2.43 1.05 0.81; O -1.47 2.50 -0.17; O -2.45 -0.24 -1.66; O 0.24 -2.57 -1.50; O 1.62 -2.35 1.18; O -2.49 0.11 1.88; O 0.55 0.82 3.00; In -3.05 0.97 -0.03; O 2.67 -0.92 -1.59; O -2.24 -2.53 0.31; O 0.75 2.11 -2.61"}, "cell's_gap_eV": {"r²SCAN": 1.2, "HSE06": 2.27, "DD-PBE0": 3.13, "HISS": 3.16, "HSE06, relaxed": 2.37}, "calculated_static_permittivity_in_the_correction": 13.1, "charges": [{"charge": "+1", "starting_structures": "22", "it_is": "a fluoride ion", "its_anions": [{"atom": "F", "its_metals_(and_how_many_O_each_has)": "Zn at 2.03 Å (3 O), Zn at 2.12 Å (3 O), Zn at 2.23 Å (3 O), In at 2.47 Å (5 O)", "Bader_charge_e": -0.8}], "from_the_chosen_site_Å": 0.08, "film's_change": {"furthest_move": "Zn by 0.29 Å"}, "atoms_within_3.5_Å_xyz": "F 0.00 0.00 0.00; Zn -0.52 -0.23 1.94; Zn 1.99 -0.73 0.09; Zn -1.20 -1.57 -1.05; In 0.92 2.22 -0.57; O 2.42 1.10 0.71; O -1.32 2.50 -0.20; O 0.36 -2.47 -1.47; O -2.39 -0.26 -1.64; O 1.63 -2.24 1.17; O -2.43 0.11 1.83; O 0.61 0.94 2.86; In -2.97 1.01 -0.06; O 2.74 -0.85 -1.64; O -2.18 -2.59 0.32", "its_own_atoms'_wavenumbers_cm⁻¹": [302, 292, 219], "formation_energy_eV": {"r²SCAN": -1.25, "HSE06": -1.02}, "to_add_for_a_free_energy_eV": {"against": "1 bar of F₂ and 0.2 bar of O₂", "100 °C": -0.07}}, {"charge": "−1", "starting_structures": "39, of which 27 shared their charge with a band, or had no bond to hold it", "it_is": "a fluoride ion, with two electrons trapped near it", "its_anions": [{"atom": "F", "its_metals_(and_how_many_O_each_has)": "Zn at 2.00 Å (3 O), Zn at 2.02 Å (3 O), Zn at 2.13 Å (3 O)", "Bader_charge_e": -0.8}], "trapped_electrons": {"of_the_highest_filled_level": "In with 4 O has 19% (and gains 0.75 e), In with 5 O has 8% (and gains 0.21 e)", "closest_of_those_metals": "In–In at 3.12 Å, against 3.95 in the perfect film"}, "from_the_chosen_site_Å": 0.22, "film's_change": {"furthest_move": "In by 3.50 Å", "move_over_0.5_Å": "2 In, 3 Zn and 8 O", "bonds_broken": "6 In–O and 3 Zn–O", "bonds_made": "5 In–O and 2 Zn–O"}, "atoms_within_3.5_Å_xyz": "F 0.00 0.00 0.00; Zn -0.98 1.12 1.34; Zn 1.95 -0.46 0.24; Zn -1.24 -1.61 -0.62; O -2.12 -0.40 -1.72; O 0.28 -2.55 -1.26; O -0.95 2.71 0.09; O 2.49 1.34 0.82; O 0.43 1.13 2.79; O 1.91 -2.17 1.08; O 2.59 -0.69 -1.59; In 1.27 2.82 -0.39; In -1.03 0.94 -2.86; O -2.44 0.24 2.19; O 0.67 2.32 -2.41", "its_own_atoms'_wavenumbers_cm⁻¹": [383, 318, 144], "trapped_electrons'_Kohn–Sham_level_from_the_conduction_edge_eV": {"r²SCAN": 0.07, "HSE06": -0.38, "DD-PBE0": -1.11, "HISS": -0.73, "HSE06, relaxed": -0.59}, "formation_energy_eV": {"HSE06, relaxed": 0.44}, "of_which_the_images'_correction_in_r²SCAN_eV": 0.09, "to_add_for_a_free_energy_eV": {"against": "1 bar of F₂ and 0.2 bar of O₂"}}], "between_the_charges'_forms_in_r²SCAN_Å": {"+1 and −1": 0.2}, "levels_from_the_conduction_edge_eV": {"(+1/−1)": {"r²SCAN": 0.8, "HSE06": 0.59, "DD-PBE0": 0.25, "HISS": 0.4, "HSE06, relaxed": 0.55}}, "stablest_of_these_charges_at_the_conduction_edge,_before_any_hop": {"r²SCAN": "+1", "HSE06": "+1", "DD-PBE0": "+1", "HISS": "+1", "HSE06, relaxed": "+1"}, "those_methods_agree_on_it": true, "notes": ["Adding this defect and undoing it lowered the cell by 0.34 eV in r²SCAN, so the search began again from the lower cell, in which the chosen O may have moved, and all values are counted from that.", "At charge −1, in r²SCAN, the highest filled level lies over the conduction edge or within 0.3 eV of it, so in a larger cell the band may take its electrons.", "At charge −1, the film doesn't go back once the defect is undone, but in r²SCAN stays 0.40 eV over where it began.", "In r²SCAN, HSE06, DD-PBE0, HISS and relaxed HSE06 it's a shallow donor here, unless the ion can leave its site behind, and this form at −1 is at most metastable.", "HSE06's relaxation of the perfect film moved an atom by 0.7 Å, so its formation energies may include a change of the film's own."], "note_on_the_runs": "A run of rough relaxations has up to four, with the time of all and the steps of the longest.", "run_times": ["rough r²SCAN relaxations of a search, in our DFT code, 63 runs (168 atoms): 92 to 2,811 s each on 4 vCPUs (AMD EPYC, Intel Xeon).", "relaxations with a learned potential, and not DFT, 2 runs (168 atoms): 6 to 7 s each on one shared H100.", "r²SCAN relaxation and single point, in our DFT code, 5 runs (168 atoms): 167 to 352 s each on 8 vCPUs (AMD EPYC, Intel Xeon).", "single points in HSE06, DD-PBE0, HISS, with the search for lower states, in our DFT code, 3 runs (168 atoms): 665 to 732 s each on 16 vCPUs (AMD EPYC).", "HSE06 relaxation and single point, in our DFT code, 3 runs (168 atoms): 541 to 1,289 s each on 16 vCPUs (AMD EPYC, Intel Xeon).", "r²SCAN force constants by finite differences, in our DFT code, 3 runs (168 atoms): 235 to 402 s each on 8 vCPUs (Intel Xeon).", "the molecule F₂ in each method, with its modes, in our DFT code (2 atoms): 270 s on 8 vCPUs (AMD EPYC).", "the molecule O₂ in each method, in our DFT code (2 atoms): 291 s on 8 vCPUs (AMD EPYC).", "rough r²SCAN relaxations of a search, in our DFT code (168 atoms): 65 s on 8 vCPUs (AMD EPYC).", "single points in r²SCAN, HSE06, DD-PBE0, HISS, with the search for lower states, in our DFT code (168 atoms): 3,543 s on 32 vCPUs (AMD EPYC).", "single points in HSE06, with the search for lower states, in our DFT code (168 atoms): 47 s on one H100."]}